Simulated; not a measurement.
{"formula": "SrGa2Te4", "space_group": "I422", "property": "refractive index and optical absorption", "method": {"name": "r²SCAN+rVV10 by independent particles, moved to HSE06's gap, without excitons, local fields, phonons or spin–orbit coupling", "program": "dft", "known_error": "In our tests on 54 crystals with direct gaps over 1.2 eV, it missed the refractive index measured below the gap by 3% on average, while Abbe numbers were about a quarter too high, and absorption near the edge was often only half the measured."}, "notes": ["If p, d or f levels of Te form a band edge, spin–orbit coupling mixes them, which can brighten a weak or forbidden transition, though not one that parity forbids.", "Coordinates of k are in the reciprocal axes of the conventional cell.", "The remaining notes are on the crystal's structure and ground state.", "Without spin–orbit coupling, a narrow gap in r²SCAN+rVV10 of a compound of Sb, Te, Hg or Tl can be too wide as well as too narrow.", "With spin–orbit coupling a gap in r²SCAN+rVV10 is usually too narrow, so it needn't be nearer the real one than the gap without."], "caution": "Some of these results are doubtful; see the notes after them.", "structure": {"cell": {"a": 8.256, "c": 6.685}, "sites": [["Sr", "2a", 0, 0, 0], ["Ga", "4c", 0, 0.5, 0], ["Te", "8j", 0.1747, 0.6747, 0.25]], "relaxed_in": "r²SCAN+rVV10", "starting_structure": "a calculated one from the Materials Project"}, "values": {"refractive_index_at_long_wavelengths": 2.88, "electronic_permittivity": 8.28, "refractive_index_at_589_nm": 3.4, "refractive_index_at_589_nm_by_polarisation": {"across c": 3.25, "along c": 3.67}, "birefringence_at_long_wavelengths": 0.33, "birefringence_at_589_nm": 0.426, "abbe_number": null, "onset_of_direct_absorption_at_1_per_μm_eV": 2.22, "onset_above_band_gap_eV": 1.32, "onset_of_direct_absorption_at_10_per_μm_eV": 2.48, "direct_absorption_at_589_nm_per_μm": 0.37, "efficiency_of_an_ideal_solar_cell_0.5_μm_thick_by_direct_absorption_percent": 7.1}, "ground_state": {"method": "r²SCAN+rVV10", "program": "dft", "energy_above_hull_meV_per_atom": 11, "magnetic_order": "none"}, "notes_on_the_results": {"notes": ["Every transition is moved up by 0.46 eV, which makes the least direct gap 1.31 eV, as in HSE06. The band gap in HSE06 is 0.91 eV, and without phonons nothing is absorbed between the two.", "The transition across r²SCAN+rVV10's least direct gap, at the zone-boundary point k = (1, 0, 0), is forbidden or nearly so: its Kane energy 2|p|²/m is under 0.01 eV. The first transition at that point whose mean Kane energy is 1 eV or more lies 1.31 eV higher.", "Direct absorption that is under 1 per μm, but can still matter in a thick piece, begins at the least direct gap of 1.31 eV.", "The polarisations' onsets lie close together: their spread, from where one reaches 1 per μm to where all do, is 0.05 eV.", "Up to 8 eV, the mean ε₂, smoothed by 0.1 eV, has peaks of 10 at 3.8 eV and 13 at 5.4 eV.", "Light of 589 nm lies above the direct gap, so the index there is the real part of a complex one, which we haven't tested and which can change fast with the wavelength. The mean index rises by 0.6839 from 656 to 486 nm, for an Abbe number of 3.5, which doesn't count, since the crystal absorbs at or near those wavelengths.", "Sunlight (AM1.5G) offers 52.1 mA/cm² above the band gap of 0.91 eV, of which a film 500 nm thick on a mirror, with no reflection at its front, absorbs 13.2 by direct transitions. With only the radiative loss of a perfect absorber with that gap, a film's efficiency would be 7.1%. With so indirect a gap a real film also absorbs with a phonon's help, as silicon does, and could be far more efficient.", "Spin–orbit coupling, which is left out, narrows the band gap by 0.20 eV, but hardly changes the least direct one.", "The onsets share the error of HSE06's gap. In our tests on 27 semiconductors to which it gave under 1 eV, HSE06 missed the measured gap by 0.2 eV on average.", "The remaining notes are on the crystal's structure and ground state.", "The crystal lies 11 meV per atom above another structure of this formula, a measured one (COD 1536651) in space group Cccm."]}, "run_times": {"this_property": ["HSE06 single point with band energies (7 atoms, 4×4×4 k-mesh, bands at 1 k-point): 16 s on 16 vCPUs (AMD EPYC).", "r²SCAN+rVV10 single point with independent-particle optics (7 atoms, 192 k-points, 48-point k-mesh for the optics, 95 bands, k·p interpolation between the k-points): 39 s on 4 vCPUs (AMD EPYC).", "r²SCAN+rVV10 single point with independent-particle optics (7 atoms, 192 k-points, 1 k-point for the optics, 18 empty bands): 23 s on 4 vCPUs (AMD EPYC).", "Together these used 8.4 vCPU-minutes."]}}